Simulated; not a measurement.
{"formula": "PbPtCl6", "space_group": "R-3m", "property": "spin–orbit splittings at the band edges", "method": {"name": "r²SCAN with spin–orbit coupling", "program": "dft", "known_error": "In our tests on 11 semiconductors with no atom heavier than tellurium, r²SCAN's split-off energies were typically 5% under the measured ones (in Carrier and Wei, arXiv:cond-mat/0403409), while its gaps are usually too narrow, and its spin splittings have had only one test against measurement (Sakano et al., arXiv:1205.3005)."}, "notes": ["The bands, and so the gap, were made self-consistent with spin–orbit coupling, with no atom moved.", "The crystal has an inversion, which with time reversal keeps every level twofold, so no band's spins are split.", "Coordinates of k are in the reciprocal axes of the conventional cell.", "The remaining notes are on the crystal's structure and ground state.", "In our tests on compounds of Rh, Ir, Pd, Pt or Au with oxygen or a halogen, the gap in r²SCAN+rVV10 was typically 30 to 50% narrower than HSE06's, which may itself be too wide."], "values": {"r²SCAN_gap_without_the_coupling_eV": 1.64, "r²SCAN_gap_with_the_coupling_eV": 1.55, "valence_top_at": "near k = (0.29, 0.29, 0)", "conduction_bottom_at": "zone-boundary point k = (0, 1, 0.5)", "valence_spin_splitting_meV": 0, "valence_spin_splitting_coefficient_α_eV_Å": 0, "conduction_spin_splitting_meV": 0, "conduction_spin_splitting_coefficient_α_eV_Å": 0}, "structure": {"cell": {"a": 9.994, "c": 7.368}, "sites": [["Pb", "3a", 0, 0, 0], ["Pt", "3b", 0, 0, 0.5], ["Cl", "18h", 0.1084, 0.8916, 0.6858]], "relaxed_in": "r²SCAN+rVV10", "starting_structure": "a calculated one, made by putting other elements into a structure from the Materials Project or the Crystallography Open Database and relaxing it with the learned potential PET-OMat"}, "ground_state": {"method": "r²SCAN+rVV10", "program": "dft", "energy_above_hull_meV_per_atom": 70, "magnetic_order": "none"}, "notes_on_the_results": {"notes": ["Without the coupling, neither edge is a threefold level that lies clear of the other bands, so no split-off energy is given.", "The remaining notes are on the crystal's structure and ground state.", "The crystal lies 70 meV per atom above another structure of this formula, one from Alexandria in space group C2/c."]}, "run_times": {"this_property": ["r²SCAN single point, 2 runs (8 atoms): 5 s (54 k-points) and 12 s (6×6×6 k-mesh) on 4 vCPUs (Intel Xeon).", "r²SCAN single point with band energies, 2 runs (8 atoms, 54 k-points): 8 s (bands at 30 k-points) and 14 s (bands at 63 k-points) on 4 vCPUs (Intel Xeon).", "r²SCAN+SOC single point with band energies (8 atoms, 54 k-points, with a search for the band edges over many further k-points): 6 s on 16 vCPUs (Intel Xeon).", "Together these used 4.2 vCPU-minutes."]}}